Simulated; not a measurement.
{"material": "amorphous Hf₂Nd₂O₇ on Si", "family": "amorphous insulators on silicon, germanium and other cubic channels", "design": {"channel": "Si", "host": "Hf", "guest": "Nd", "share": 0.5, "nitrogen": 0}, "what": "one periodic stack of amorphous Hf₂Nd₂O₇ and Si(001), with two interfaces", "formula": "Hf20Nd20O86Si88", "method": "A stack is periodic, with two abrupt interfaces on Si(001), and has no native oxide, interlayer, hydrogen or fixed charge. The insulator has just enough extra anions to take the electrons of the faces' cut bonds. The insulator was melted and quenched between the faces by the learned potential PET-MAD, with every mass set to 25 u, under restraints that keep the channel whole, its back bonds free of anions, the anions apart and the film unpolarised. Then r²SCAN relaxed it for up to about eight steps at one k-point, with the channel's inner planes held, and lined up the two sides by the potentials at their atoms. The insulator's edges are medians over 6 cells of the glass alone, which PET-MAD quenched and r²SCAN relaxed. They are from PBE0 with 1/ε∞ of exact exchange, in one snapshot of PET-MAD's zero-point and 300 K vibrations. The channel's edges are HSE06's at r²SCAN's lattice, with the valence edge raised as spin–orbit coupling raises r²SCAN's. The code is our DFT code, but for the channel's lattice and spin–orbit shift and the glass's ε∞, which are VASP's.", "check_against_measurements": {"summary": "This method failed its check, against internal photoemission from one group on 12 channels and photoemission from seven groups on silicon. Between channels, a change in the insulator's conduction edge over the channel's valence edge was 0.68 eV off (root mean square), where 0.5 was allowed and predicting no change gives 0.70. A change of insulator was 0.69 eV off for electrons, against 0.64, and 0.87 for holes, against 0.92. Without silica, both were about twice as far off as predicting no change. Against internal photoemission, the conduction edges of insulators other than silica lay 0.5 eV too low on silicon, on average, and 0.5 eV too high on germanium. Barriers for holes were 0.7 eV too high on average, and Al₂O₃'s and HfO₂'s on silicon 0.9 to 2.3 eV too high. Nine of the alloy channels weren't compared, SiGe among them. The channel's gap, which the barrier for electrons subtracts, is unchecked, as are the density, the permittivity and the bonds.", "properties": {}}, "known_limit": "Where our DFT code holds a lanthanide's 4f shell in the core, it uses pslibrary's PAW files with an added f projector. That projector was set by agreement with VASP, so a repeat in VASP isn't wholly independent.", "caveats": ["The potential feels no long-range field, and it sets where the ions near the interface end up, and so the interface's dipole. Melting eight pairs again in r²SCAN moved their mean barriers by up to 0.7 eV, and the standard errors leave that out.", "A stack has a gap if r²SCAN gives it over 0.3 eV at its one k-point. The others are averaged in, and the mean is unsound if they are the majority.", "The learned potential treated Nd as La. DFT has Nd with its 4f shell in the core, so the edges leave out any 4f levels.", "By our own rule, a cell is partly crystallised if its cations' strongest Bragg peak is over half a perfect crystal's. Glassy ones have 0.15 to 0.4 of it, and some lie between.", "The hybrid's gaps of these glasses can miss those of real films by about 2 eV either way. Silica's is 9.9 eV against a measured 8.9 (Afanas'ev and Stesmans, 2000)."], "against_photoemission": "This very pair wasn't compared. In the check's Al₂Hf₂O₇ on Si, the insulator's conduction edge over the channel's valence edge is 0.76 eV below one group's measured value, and the barrier for holes is 1.77 eV above one group's measured value. In the check's HfO₂ on Si, the insulator's conduction edge over the channel's valence edge is 0.65 eV below the median of 3 series of measurements (whose values span 0.1 eV), and the barrier for holes is 1.12 eV above the median of 6 series of measurements (whose values span 0.6 eV). In the check's Hf₀.₇Si₀.₃O₂ on Si, the insulator's conduction edge over the channel's valence edge is 0.37 eV below the median of 2 series of measurements (whose values span 0.5 eV), and the barrier for holes is 1.20 eV above the median of 2 series of measurements (whose values span 0.6 eV). In the check's Hf₀.₉Si₀.₁O₂ on Si, the insulator's conduction edge over the channel's valence edge is 0.25 eV below one group's measured value, and the barrier for holes is 0.63 eV above one group's measured value. This design may miss by another amount.", "this_stack": {"electron_barrier_ev": 1.581, "hole_barrier_ev": 2.951, "r2scan_gap_at_one_k_point_ev": 1.245}, "mean_of_all_stacks": {"electron_barrier_ev": 1.567, "hole_barrier_ev": 2.965, "percent_with_a_gap": 100.0}, "partly_crystallised": false, "strongest_bragg_peak_of_the_cations": 0.351, "mean_atom_of_the_channel_faces": {"bonds_to_insulator_anions": 2.0, "bonds_to_insulator_cations": 0.0, "bonds_along_the_face": 0.0, "share_with_under_four_bonds": 0.0}, "largest_force_left_ev_angstrom": 0.375, "quench_ps": 13.8, "structure_from_learned_potential": {"lattice_angstrom": [[10.88, 0.0, 0.0], [0.0, 10.88, 0.0], [0.0, 0.0, 31.784]], "sites_fractional": [["Si", 0.9756, 0.9869, 0.4284], ["Si", 0.2713, 0.272, 0.4305], ["Si", 0.0183, 0.5191, 0.4283], ["Si", 0.2259, 0.7279, 0.433], ["Si", 0.52, 0.0219, 0.4301], ["Si", 0.7243, 0.2338, 0.4304], ["Si", 0.4773, 0.4801, 0.4263], ["Si", 0.7665, 0.7726, 0.4241], ["Si", 0.1267, 0.3754, 0.3867], ["Si", 0.376, 0.1275, 0.3872], ["Si", 0.1265, 0.8776, 0.3893], ["Si", 0.3685, 0.6262, 0.3866], ["Si", 0.6211, 0.3726, 0.3852], ["Si", 0.8703, 0.1299, 0.3863], ["Si", 0.621, 0.8796, 0.3847], ["Si", 0.8746, 0.6236, 0.3851], ["Si", 0.0002, 0.251, 0.3436], ["Si", 0.2504, 0.0005, 0.3446], ["Si", 0.0023, 0.7526, 0.3435], ["Si", 0.2487, 0.5002, 0.3424], ["Si", 0.4985, 0.2483, 0.342], ["Si", 0.75, 0.0022, 0.3422], ["Si", 0.4972, 0.749, 0.3434], ["Si", 0.7483, 0.4986, 0.343], ["Si", 0.125, 0.125, 0.2995], ["Si", 0.375, 0.375, 0.2995], ["Si", 0.125, 0.625, 0.2995], ["Si", 0.375, 0.875, 0.2995], ["Si", 0.625, 0.125, 0.2995], ["Si", 0.875, 0.375, 0.2995], ["Si", 0.625, 0.625, 0.2995], ["Si", 0.875, 0.875, 0.2995], ["Si", 0.0, 0.0, 0.2567], ["Si", 0.25, 0.25, 0.2567], ["Si", 0.0, 0.5, 0.2567], ["Si", 0.25, 0.75, 0.2567], ["Si", 0.5, 0.0, 0.2567], ["Si", 0.75, 0.25, 0.2567], ["Si", 0.5, 0.5, 0.2567], ["Si", 0.75, 0.75, 0.2567], ["Si", 0.125, 0.375, 0.2139], ["Si", 0.375, 0.125, 0.2139], ["Si", 0.125, 0.875, 0.2139], ["Si", 0.375, 0.625, 0.2139], ["Si", 0.625, 0.375, 0.2139], ["Si", 0.875, 0.125, 0.2139], ["Si", 0.625, 0.875, 0.2139], ["Si", 0.875, 0.625, 0.2139], ["Si", 0.0, 0.25, 0.1711], ["Si", 0.25, 0.0, 0.1711], ["Si", 0.0, 0.75, 0.1711], ["Si", 0.25, 0.5, 0.1711], ["Si", 0.5, 0.25, 0.1711], ["Si", 0.75, 0.0, 0.1711], ["Si", 0.5, 0.75, 0.1711], ["Si", 0.75, 0.5, 0.1711], ["Si", 0.125, 0.125, 0.1284], ["Si", 0.375, 0.375, 0.1284], ["Si", 0.125, 0.625, 0.1284], ["Si", 0.375, 0.875, 0.1284], ["Si", 0.625, 0.125, 0.1284], ["Si", 0.875, 0.375, 0.1284], ["Si", 0.625, 0.625, 0.1284], ["Si", 0.875, 0.875, 0.1284], ["Si", 0.0028, 0.998, 0.0836], ["Si", 0.2527, 0.2484, 0.083], ["Si", 0.0081, 0.4934, 0.0858], ["Si", 0.2473, 0.7527, 0.0847], ["Si", 0.4996, 0.9985, 0.0851], ["Si", 0.7516, 0.2506, 0.0856], ["Si", 0.5024, 0.4977, 0.0841], ["Si", 0.7528, 0.7464, 0.0847], ["Si", 0.1328, 0.3753, 0.0385], ["Si", 0.3758, 0.1207, 0.0395], ["Si", 0.1254, 0.8747, 0.0376], ["Si", 0.3748, 0.6261, 0.0432], ["Si", 0.6302, 0.3725, 0.0401], ["Si", 0.8794, 0.1293, 0.0427], ["Si", 0.6262, 0.8719, 0.0427], ["Si", 0.8864, 0.6199, 0.0443], ["Si", 0.9851, 0.2688, 0.9973], ["Si", 0.2689, 0.9811, 0.9931], ["Si", 0.0232, 0.7185, 0.9978], ["Si", 0.2421, 0.5229, 0.9962], ["Si", 0.5287, 0.2179, 0.9979], ["Si", 0.7383, 0.0152, 0.0033], ["Si", 0.4763, 0.771, 0.0007], ["Si", 0.7832, 0.4829, 0.0006], ["O", 0.3552, 0.6182, 0.5437], ["O", 0.3851, 0.0604, 0.6624], ["O", 0.3032, 0.5634, 0.8085], ["O", 0.5219, 0.7661, 0.8265], ["O", 0.2271, 0.2649, 0.6639], ["Nd", 0.7225, 0.2366, 0.8215], ["O", 0.0717, 0.1755, 0.7295], ["Hf", 0.4431, 0.6894, 0.773], ["O", 0.6557, 0.8603, 0.5536], ["O", 0.4676, 0.9663, 0.4738], ["O", 0.9025, 0.4943, 0.8974], ["O", 0.1035, 0.4352, 0.7741], ["Hf", 0.6424, 0.2068, 0.7085], ["Nd", 0.3679, 0.156, 0.8968], ["O", 0.5178, 0.6531, 0.6236], ["O", 0.5938, 0.5876, 0.5484], ["O", 0.8566, 0.9833, 0.648], ["Hf", 0.1776, 0.6273, 0.6505], ["O", 0.8372, 0.4065, 0.7761], ["O", 0.9647, 0.4637, 0.4716], ["O", 0.5469, 0.3662, 0.5959], ["O", 0.5789, 0.5572, 0.7856], ["Nd", 0.8636, 0.8824, 0.5203], ["O", 0.9762, 0.2878, 0.8498], ["O", 0.1333, 0.6218, 0.983], ["O", 0.285, 0.7803, 0.7775], ["O", 0.0063, 0.6809, 0.6398], ["O", 0.5051, 0.9615, 0.8894], ["O", 0.297, 0.7707, 0.8905], ["O", 0.8029, 0.9559, 0.9631], ["Nd", 0.753, 0.5135, 0.4982], ["Nd", 0.8361, 0.7632, 0.6777], ["Hf", 0.95, 0.0481, 0.6963], ["O", 0.4688, 0.5867, 0.8807], ["Hf", 0.2544, 0.1177, 0.7056], ["O", 0.8175, 0.0504, 0.56], ["O", 0.6595, 0.1643, 0.6421], ["Hf", 0.6704, 0.7063, 0.5893], ["O", 0.8211, 0.6835, 0.5465], ["O", 0.2094, 0.7288, 0.7027], ["Nd", 0.4345, 0.8387, 0.6626], ["O", 0.7222, 0.0143, 0.8214], ["Hf", 0.1424, 0.3222, 0.6079], ["O", 0.4811, 0.2722, 0.953], ["Nd", 0.4243, 0.3719, 0.8022], ["O", 0.1346, 0.9773, 0.6937], ["Hf", 0.1909, 0.5928, 0.7551], ["O", 0.5679, 0.0701, 0.7374], ["O", 0.1569, 0.4927, 0.6974], ["Nd", 0.5386, 0.4824, 0.9397], ["Hf", 0.9109, 0.3126, 0.9074], ["O", 0.7161, 0.7332, 0.4705], ["Nd", 0.4894, 0.9953, 0.7966], ["O", 0.0574, 0.9502, 0.8031], ["Nd", 0.8623, 0.8529, 0.801], ["O", 0.8759, 0.3715, 0.9818], ["O", 0.7836, 0.6453, 0.732], ["Nd", 0.2448, 0.5623, 0.8813], ["O", 0.7704, 0.207, 0.8954], ["O", 0.2749, 0.0235, 0.7603], ["O", 0.9575, 0.7489, 0.9533], ["O", 0.5244, 0.0766, 0.5815], ["Hf", 0.7077, 0.4846, 0.7434], ["O", 0.5043, 0.1826, 0.8317], ["O", 0.2163, 0.2154, 0.4738], ["O", 0.6257, 0.1244, 0.4426], ["Nd", 0.4995, 0.7481, 0.4968], ["Hf", 0.8761, 0.6883, 0.9013], ["O", 0.7448, 0.3925, 0.6902], ["Hf", 0.4473, 0.5228, 0.5889], ["O", 0.1163, 0.6274, 0.4402], ["O", 0.0495, 0.737, 0.5499], ["O", 0.6453, 0.4255, 0.8591], ["O", 0.609, 0.3204, 0.7591], ["O", 0.3788, 0.8784, 0.987], ["Hf", 0.6965, 0.01, 0.6031], ["O", 0.1141, 0.5039, 0.5956], ["O", 0.3098, 0.274, 0.7444], ["Nd", 0.9812, 0.3593, 0.7137], ["O", 0.052, 0.7018, 0.7718], ["Hf", 0.6374, 0.6012, 0.8453], ["O", 0.0245, 0.23, 0.9493], ["O", 0.68, 0.7272, 0.8938], ["O", 0.9315, 0.8985, 0.7298], ["O", 0.5445, 0.5472, 0.4653], ["O", 0.2302, 0.0222, 0.9461], ["Nd", 0.9928, 0.2502, 0.5001], ["Hf", 0.2304, 0.7537, 0.5508], ["Nd", 0.7242, 0.9907, 0.8989], ["O", 0.8232, 0.1651, 0.7193], ["O", 0.3777, 0.3754, 0.4428], ["O", 0.2788, 0.7607, 0.4792], ["O", 0.3104, 0.488, 0.9521], ["Hf", 0.4624, 0.2028, 0.6227], ["O", 0.8961, 0.8642, 0.8761], ["Hf", 0.952, 0.5995, 0.5827], ["O", 0.3207, 0.2478, 0.5849], ["Nd", 0.1436, 0.1837, 0.8071], ["O", 0.8123, 0.651, 0.8319], ["O", 0.8734, 0.4409, 0.558], ["Nd", 0.9695, 0.5091, 0.8231], ["Nd", 0.123, 0.8967, 0.8844], ["O", 0.7308, 0.5506, 0.9594], ["O", 0.9795, 0.3121, 0.6406], ["O", 0.9967, 0.0365, 0.4762], ["Nd", 0.3467, 0.1017, 0.528], ["O", 0.6312, 0.1123, 0.9848], ["O", 0.5046, 0.7935, 0.7278], ["Nd", 0.7669, 0.3591, 0.6171], ["O", 0.5069, 0.7108, 0.9548], ["O", 0.7752, 0.2941, 0.4735], ["Hf", 0.144, 0.8752, 0.7521], ["O", 0.3809, 0.5403, 0.7329], ["O", 0.6536, 0.8476, 0.6362], ["Hf", 0.3355, 0.3972, 0.6949], ["O", 0.2313, 0.0585, 0.8554], ["O", 0.2935, 0.9191, 0.5468], ["O", 0.2688, 0.7464, 0.6137], ["O", 0.2819, 0.322, 0.8545], ["O", 0.7918, 0.5982, 0.6221], ["O", 0.4873, 0.301, 0.6793], ["O", 0.052, 0.6727, 0.8727], ["Hf", 0.4777, 0.782, 0.8945], ["O", 0.0853, 0.2281, 0.5599], ["O", 0.8729, 0.875, 0.4388], ["O", 0.3237, 0.4895, 0.6368]]}, "structure_after_r2scan": {"lattice_angstrom": [[10.88, 0.0, 0.0], [0.0, 10.88, 0.0], [0.0, 0.0, 31.784]], "sites_fractional": [["Si", 0.9692, 0.986, 0.4283], ["Si", 0.2728, 0.2684, 0.4317], ["Si", 0.0199, 0.5186, 0.4289], ["Si", 0.2246, 0.7283, 0.4336], ["Si", 0.5229, 0.0195, 0.4301], ["Si", 0.7257, 0.2312, 0.4304], ["Si", 0.4795, 0.4737, 0.4277], ["Si", 0.7691, 0.7631, 0.4227], ["Si", 0.1278, 0.3734, 0.3878], ["Si", 0.3775, 0.1259, 0.388], ["Si", 0.1251, 0.8777, 0.3905], ["Si", 0.3704, 0.6249, 0.3885], ["Si", 0.6208, 0.3695, 0.3853], ["Si", 0.8698, 0.1295, 0.3856], ["Si", 0.6217, 0.8749, 0.3849], ["Si", 0.8789, 0.6195, 0.384], ["Si", 0.0008, 0.2512, 0.3434], ["Si", 0.2502, 0.9997, 0.3449], ["Si", 0.0033, 0.7532, 0.3432], ["Si", 0.2496, 0.4998, 0.3432], ["Si", 0.4977, 0.2471, 0.3419], ["Si", 0.7489, 0.0006, 0.3421], ["Si", 0.496, 0.7473, 0.3434], ["Si", 0.7479, 0.4966, 0.3428], ["Si", 0.125, 0.125, 0.2995], ["Si", 0.375, 0.375, 0.2995], ["Si", 0.125, 0.625, 0.2995], ["Si", 0.375, 0.875, 0.2995], ["Si", 0.625, 0.125, 0.2995], ["Si", 0.875, 0.375, 0.2995], ["Si", 0.625, 0.625, 0.2995], ["Si", 0.875, 0.875, 0.2995], ["Si", 0.0, 0.0, 0.2567], ["Si", 0.25, 0.25, 0.2567], ["Si", 0.0, 0.5, 0.2567], ["Si", 0.25, 0.75, 0.2567], ["Si", 0.5, 0.0, 0.2567], ["Si", 0.75, 0.25, 0.2567], ["Si", 0.5, 0.5, 0.2567], ["Si", 0.75, 0.75, 0.2567], ["Si", 0.125, 0.375, 0.2139], ["Si", 0.375, 0.125, 0.2139], ["Si", 0.125, 0.875, 0.2139], ["Si", 0.375, 0.625, 0.2139], ["Si", 0.625, 0.375, 0.2139], ["Si", 0.875, 0.125, 0.2139], ["Si", 0.625, 0.875, 0.2139], ["Si", 0.875, 0.625, 0.2139], ["Si", 0.0, 0.25, 0.1711], ["Si", 0.25, 0.0, 0.1711], ["Si", 0.0, 0.75, 0.1711], ["Si", 0.25, 0.5, 0.1711], ["Si", 0.5, 0.25, 0.1711], ["Si", 0.75, 0.0, 0.1711], ["Si", 0.5, 0.75, 0.1711], ["Si", 0.75, 0.5, 0.1711], ["Si", 0.125, 0.125, 0.1284], ["Si", 0.375, 0.375, 0.1284], ["Si", 0.125, 0.625, 0.1284], ["Si", 0.375, 0.875, 0.1284], ["Si", 0.625, 0.125, 0.1284], ["Si", 0.875, 0.375, 0.1284], ["Si", 0.625, 0.625, 0.1284], ["Si", 0.875, 0.875, 0.1284], ["Si", 0.0006, 0.0009, 0.0832], ["Si", 0.2495, 0.2517, 0.0835], ["Si", 0.005, 0.4963, 0.0856], ["Si", 0.2446, 0.7563, 0.0838], ["Si", 0.4997, 0.9997, 0.0852], ["Si", 0.7514, 0.2497, 0.0858], ["Si", 0.4998, 0.4999, 0.0849], ["Si", 0.75, 0.7495, 0.085], ["Si", 0.1283, 0.3775, 0.038], ["Si", 0.3756, 0.1263, 0.0414], ["Si", 0.1228, 0.8827, 0.0359], ["Si", 0.3739, 0.6275, 0.0431], ["Si", 0.6264, 0.3735, 0.0426], ["Si", 0.8762, 0.1296, 0.041], ["Si", 0.6267, 0.8757, 0.0418], ["Si", 0.8804, 0.623, 0.0447], ["Si", 0.9777, 0.275, 0.9966], ["Si", 0.275, 0.9926, 0.9936], ["Si", 0.0154, 0.7242, 0.9988], ["Si", 0.2343, 0.529, 0.9969], ["Si", 0.523, 0.2265, 0.9992], ["Si", 0.7322, 0.021, 0.0003], ["Si", 0.4752, 0.7754, 0.0013], ["Si", 0.7733, 0.484, 0.0027], ["O", 0.3745, 0.6413, 0.5418], ["O", 0.4024, 0.0696, 0.6671], ["O", 0.3205, 0.5693, 0.8084], ["O", 0.5244, 0.7771, 0.8271], ["O", 0.2631, 0.2741, 0.6626], ["Nd", 0.7273, 0.2346, 0.8123], ["O", 0.0915, 0.1924, 0.7374], ["Hf", 0.4417, 0.7051, 0.7739], ["O", 0.6127, 0.8413, 0.5406], ["O", 0.468, 0.9638, 0.4735], ["O", 0.8813, 0.5024, 0.8951], ["O", 0.1176, 0.4377, 0.7801], ["Hf", 0.6618, 0.2404, 0.7061], ["Nd", 0.3824, 0.1535, 0.8949], ["O", 0.5229, 0.6695, 0.6269], ["O", 0.6137, 0.5769, 0.5555], ["O", 0.8478, 0.01, 0.6514], ["Hf", 0.1735, 0.6372, 0.6519], ["O", 0.8532, 0.4365, 0.771], ["O", 0.961, 0.4617, 0.4715], ["O", 0.518, 0.3799, 0.5961], ["O", 0.5858, 0.581, 0.7834], ["Nd", 0.8087, 0.9053, 0.5135], ["O", 0.9965, 0.3083, 0.8512], ["O", 0.126, 0.6279, 0.9858], ["O", 0.2715, 0.7781, 0.7788], ["O", 0.009, 0.7097, 0.6395], ["O", 0.5196, 0.9712, 0.8904], ["O", 0.3081, 0.7741, 0.8859], ["O", 0.7885, 0.9682, 0.9579], ["Nd", 0.7541, 0.5052, 0.4981], ["Nd", 0.8415, 0.7967, 0.6741], ["Hf", 0.9669, 0.0856, 0.6921], ["O", 0.4844, 0.5873, 0.8822], ["Hf", 0.2701, 0.1362, 0.7098], ["O", 0.7884, 0.0571, 0.5593], ["O", 0.6735, 0.208, 0.6404], ["Hf", 0.6669, 0.7287, 0.5877], ["O", 0.8366, 0.7448, 0.5571], ["O", 0.2022, 0.7441, 0.7029], ["Nd", 0.4353, 0.8534, 0.6631], ["O", 0.73, 0.0076, 0.8138], ["Hf", 0.1312, 0.3086, 0.6114], ["O", 0.4752, 0.2822, 0.9541], ["Nd", 0.4528, 0.3876, 0.8034], ["O", 0.1475, 0.0088, 0.6901], ["Hf", 0.192, 0.6011, 0.7583], ["O", 0.5982, 0.1026, 0.7367], ["O", 0.1619, 0.5024, 0.701], ["Nd", 0.5188, 0.4947, 0.9455], ["Hf", 0.9051, 0.3214, 0.9047], ["O", 0.7229, 0.7169, 0.4695], ["Nd", 0.5151, 0.001, 0.7901], ["O", 0.0665, 0.9358, 0.8], ["Nd", 0.8735, 0.8447, 0.7918], ["O", 0.8684, 0.3778, 0.9823], ["O", 0.7798, 0.6916, 0.732], ["Nd", 0.2586, 0.5655, 0.8789], ["O", 0.7805, 0.2043, 0.8853], ["O", 0.2956, 0.0201, 0.7577], ["O", 0.9465, 0.7479, 0.9542], ["O", 0.5174, 0.0934, 0.5864], ["Hf", 0.7212, 0.5192, 0.7416], ["O", 0.5211, 0.1872, 0.8262], ["O", 0.2179, 0.2128, 0.4757], ["O", 0.6318, 0.1183, 0.445], ["Nd", 0.5009, 0.7376, 0.4913], ["Hf", 0.8836, 0.6997, 0.8986], ["O", 0.7614, 0.4252, 0.6884], ["Hf", 0.4418, 0.5486, 0.5911], ["O", 0.1175, 0.6258, 0.4426], ["O", 0.0768, 0.6877, 0.5491], ["O", 0.6525, 0.4258, 0.8444], ["O", 0.6249, 0.3516, 0.756], ["O", 0.3762, 0.8814, 0.9892], ["Hf", 0.6978, 0.0467, 0.6102], ["O", 0.0798, 0.4888, 0.614], ["O", 0.3279, 0.2942, 0.7469], ["Nd", 0.9924, 0.3699, 0.7183], ["O", 0.0393, 0.6855, 0.7735], ["Hf", 0.6447, 0.6072, 0.8441], ["O", 0.0148, 0.24, 0.948], ["O", 0.6893, 0.7414, 0.8925], ["O", 0.9555, 0.9149, 0.7249], ["O", 0.55, 0.5315, 0.4681], ["O", 0.2568, 0.0479, 0.9471], ["Nd", 0.0014, 0.2504, 0.496], ["Hf", 0.2356, 0.7641, 0.5491], ["Nd", 0.7391, 0.9893, 0.8899], ["O", 0.842, 0.1948, 0.7225], ["O", 0.3781, 0.3717, 0.4447], ["O", 0.2789, 0.7671, 0.4794], ["O", 0.2982, 0.4992, 0.9514], ["Hf", 0.4403, 0.2193, 0.6252], ["O", 0.9139, 0.8688, 0.8715], ["Hf", 0.9488, 0.6135, 0.5863], ["O", 0.2991, 0.2351, 0.5841], ["Nd", 0.1644, 0.2287, 0.8104], ["O", 0.8153, 0.6625, 0.8289], ["O", 0.854, 0.4677, 0.5609], ["Nd", 0.9706, 0.5186, 0.8238], ["Nd", 0.1369, 0.8923, 0.8667], ["O", 0.71, 0.5472, 0.9628], ["O", 0.0093, 0.2438, 0.654], ["O", 0.9763, 0.0415, 0.4762], ["Nd", 0.3613, 0.0971, 0.5291], ["O", 0.6251, 0.1221, 0.9864], ["O", 0.4922, 0.828, 0.7316], ["Nd", 0.7221, 0.4137, 0.6158], ["O", 0.5056, 0.719, 0.9547], ["O", 0.7774, 0.295, 0.4733], ["Hf", 0.1527, 0.8913, 0.7458], ["O", 0.3878, 0.5665, 0.7308], ["O", 0.6486, 0.8743, 0.6324], ["Hf", 0.3475, 0.4175, 0.6964], ["O", 0.2352, 0.0748, 0.8541], ["O", 0.2598, 0.9408, 0.5483], ["O", 0.2758, 0.7462, 0.6132], ["O", 0.3064, 0.3366, 0.8556], ["O", 0.7861, 0.6258, 0.6256], ["O", 0.5005, 0.3278, 0.6791], ["O", 0.0626, 0.6636, 0.8725], ["Hf", 0.4875, 0.7917, 0.8939], ["O", 0.0499, 0.2539, 0.5612], ["O", 0.8674, 0.8728, 0.438], ["O", 0.3217, 0.5074, 0.638]]}, "definitions": "The barrier for holes is the channel's valence edge less the insulator's, and that for electrons is the insulator's conduction edge less the channel's. By our own rule, the glass's valence edge passes over one filled level for every 20 anions, which in oxides usually puts it 0.2 to 0.7 eV under the highest, and with nitrogen can put it further. Its conduction edge passes over up to as many empty levels that are spread over fewer than ten atoms.", "run_times": ["r²SCAN and HSE06 on the channel's crystal in our DFT code (8 atoms): 26 s on 16 vCPUs (Intel Xeon).", "melt, quench and vibrations of the glass with PET-MAD, 6 runs (99 atoms): 936 to 2,551 s each on 4 vCPUs (AMD EPYC, Intel Xeon).", "r²SCAN relaxation of the glass in our DFT code, 6 runs (99 atoms): 188 to 785 s each on 16 vCPUs (AMD EPYC, Intel Xeon).", "levels of the glass in our DFT code, once with HSE06 and twice with dielectric-dependent PBE0, 6 runs (99 atoms): 411 to 823 s each on 16 vCPUs (AMD EPYC, Intel Xeon).", "melt and quench of the insulator on the channel with PET-MAD, 10 runs (214 atoms): 956 to 1,427 s each on 16 vCPUs (AMD EPYC).", "r²SCAN relaxation of the stack in our DFT code, 10 runs (214 atoms): 167 to 447 s each on 16 vCPUs (AMD EPYC, Intel Xeon)."]}